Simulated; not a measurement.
{"formula": "Ag6GeO4(SO4)", "space_group": "I4_1/amd", "property": "shifts of the vibrations at Γ with pressure", "method": {"name": "harmonic modes at Γ, from force constants by perturbation theory in r²SCAN, in cells with 2% less and more volume, with the shape and atoms relaxed", "program": "The DFT code, with our own scripts for the modes and their slopes", "known_error": "In our only test on a metal, Sb, the slope was nearly twice the measured one, while in 14 insulators without moments, half of 62 measured slopes, all under 10 cm⁻¹ per GPa, were met within 0.4."}, "notes": ["A Grüneisen parameter is −d ln ν/d ln V, and a slope is that times the frequency over the bulk modulus, both at zero pressure and 0 K.", "Under 50 cm⁻¹ neither a Grüneisen parameter nor a slope counts as a value, since a small error in the forces can change them much.", "In our tests, two codes' Grüneisen parameters differed by up to 0.15 for lines above 170 cm⁻¹, and mostly by up to 0.4 for those from 90 to 150, and none under 90 was compared. For a line near 90 cm⁻¹ that pressure softens fast, they were −5.9 and −4.4.", "In our tests on 20 non-magnetic metals in r²SCAN, 1.5 times the k-points along each axis changed the highest line's Grüneisen parameter by 3% or less in 18, and by 10 and 14% in the other two.", "The k-points can move a metal's low modes far: in our tests a denser mesh raised one by half in one metal, and made a large imaginary one real in another.", "The remaining notes are on the crystal's structure and ground state.", "r²SCAN puts Cu's and Ag's filled d levels too high, so such a compound's gap is typically 0.8 to 1.5 eV too narrow, and can close."], "caution": "Some of these results are doubtful; see the notes after them.", "structure": {"origin_choice": 2, "cell": {"a": 6.981, "c": 18.301}, "sites": [["Ag", "8e", 0, 0.25, 0.1077], ["Ag", "16f", 0.2098, 0, 0], ["Ge", "4a", 0, 0.75, 0.125], ["S", "4b", 0, 0.25, 0.375], ["O", "16h", 0, 0.0412, 0.8209], ["O", "16h", 0, 0.0758, 0.4217]], "relaxed_in": "r²SCAN", "starting_structure": "a measured one from the Crystallography Open Database"}, "values": {"highest_mode_slope_cm-1_per_GPa": 5.0, "highest_mode_gruneisen_parameter": 0.37, "least_gruneisen_parameter_of_modes_from_50_cm-1": 0.1, "modes": [{"frequency_cm-1": 44, "symmetry": "A2g", "allowed_in": "neither Raman nor infrared", "gruneisen_parameter": null, "slope_cm-1_per_GPa": null, "kinetic_energy_and_motion": "Ag 89%"}, {"frequency_cm-1": 56, "symmetry": "Eg", "allowed_in": "Raman", "gruneisen_parameter": 1.2, "slope_cm-1_per_GPa": 0.9, "kinetic_energy_and_motion": "Ag 89%"}, {"frequency_cm-1": 60, "symmetry": "Eu", "allowed_in": "infrared", "gruneisen_parameter": 2.1, "slope_cm-1_per_GPa": 1.6, "kinetic_energy_and_motion": "Ag 97%"}, {"frequency_cm-1": 61, "symmetry": "Eg", "allowed_in": "Raman", "gruneisen_parameter": 2.4, "slope_cm-1_per_GPa": 1.8, "kinetic_energy_and_motion": "Ag 81%"}, {"frequency_cm-1": 65, "symmetry": "Eu", "allowed_in": "infrared", "gruneisen_parameter": 2.3, "slope_cm-1_per_GPa": 1.9, "kinetic_energy_and_motion": "Ag 83%, O 16%"}, {"frequency_cm-1": 65, "symmetry": "B2g", "allowed_in": "Raman", "gruneisen_parameter": 3.5, "slope_cm-1_per_GPa": 2.8, "kinetic_energy_and_motion": "Ag 99%"}, {"frequency_cm-1": 67, "symmetry": "B1u", "allowed_in": "neither Raman nor infrared", "gruneisen_parameter": 0.9, "slope_cm-1_per_GPa": 0.8, "kinetic_energy_and_motion": "Ag 94%"}, {"frequency_cm-1": 69, "symmetry": "Eg", "allowed_in": "Raman", "gruneisen_parameter": 1.9, "slope_cm-1_per_GPa": 1.7, "kinetic_energy_and_motion": "Ag 88%"}, {"frequency_cm-1": 70, "symmetry": "A2u", "allowed_in": "infrared", "gruneisen_parameter": 2.3, "slope_cm-1_per_GPa": 2.0, "kinetic_energy_and_motion": "Ag 60%, O 23%"}, {"frequency_cm-1": 76, "symmetry": "A1g", "allowed_in": "Raman", "gruneisen_parameter": 3.4, "slope_cm-1_per_GPa": 3.2, "kinetic_energy_and_motion": "Ag 99%"}, {"frequency_cm-1": 76, "symmetry": "A1u", "allowed_in": "neither Raman nor infrared", "gruneisen_parameter": 2.4, "slope_cm-1_per_GPa": 2.3, "kinetic_energy_and_motion": "Ag 100%"}, {"frequency_cm-1": 79, "symmetry": "B2u", "allowed_in": "neither Raman nor infrared", "gruneisen_parameter": 2.1, "slope_cm-1_per_GPa": 2.1, "kinetic_energy_and_motion": "Ag 99%"}, {"frequency_cm-1": 80, "symmetry": "B1g", "allowed_in": "Raman", "gruneisen_parameter": 4.2, "slope_cm-1_per_GPa": 4.3, "kinetic_energy_and_motion": "Ag 91%"}, {"frequency_cm-1": 87, "symmetry": "Eu", "allowed_in": "infrared", "gruneisen_parameter": 2.7, "slope_cm-1_per_GPa": 2.9, "kinetic_energy_and_motion": "Ag 87%"}, {"frequency_cm-1": 91, "symmetry": "B2u", "allowed_in": "neither Raman nor infrared", "gruneisen_parameter": 4.3, "slope_cm-1_per_GPa": 4.9, "kinetic_energy_and_motion": "Ag 100%"}, {"frequency_cm-1": 92, "symmetry": "A2g", "allowed_in": "neither Raman nor infrared", "gruneisen_parameter": 1.0, "slope_cm-1_per_GPa": 1.1, "kinetic_energy_and_motion": "Ag 91%"}, {"frequency_cm-1": 93, "symmetry": "Eu", "allowed_in": "infrared", "gruneisen_parameter": 1.1, "slope_cm-1_per_GPa": 1.3, "kinetic_energy_and_motion": "Ag 90%"}, {"frequency_cm-1": 93, "symmetry": "A2u", "allowed_in": "infrared", "gruneisen_parameter": 2.9, "slope_cm-1_per_GPa": 3.4, "kinetic_energy_and_motion": "Ag 83%"}, {"frequency_cm-1": 98, "symmetry": "B1g", "allowed_in": "Raman", "gruneisen_parameter": 1.1, "slope_cm-1_per_GPa": 1.4, "kinetic_energy_and_motion": "Ag 68%, O 18%"}, {"frequency_cm-1": 109, "symmetry": "Eg", "allowed_in": "Raman", "gruneisen_parameter": 1.6, "slope_cm-1_per_GPa": 2.2, "kinetic_energy_and_motion": "Ag 83%, O 16%"}, {"frequency_cm-1": 111, "symmetry": "Eg", "allowed_in": "Raman", "gruneisen_parameter": 0.4, "slope_cm-1_per_GPa": 0.6, "kinetic_energy_and_motion": "Ag 63%, Ge 25%"}, {"frequency_cm-1": 118, "symmetry": "A2u", "allowed_in": "infrared", "gruneisen_parameter": 3.7, "slope_cm-1_per_GPa": 5.4, "kinetic_energy_and_motion": "O 43%, Ag 37%, S 20%; shifts SO₄ groups"}, {"frequency_cm-1": 118, "symmetry": "B2g", "allowed_in": "Raman", "gruneisen_parameter": 0.8, "slope_cm-1_per_GPa": 1.2, "kinetic_energy_and_motion": "Ag 92%"}, {"frequency_cm-1": 128, "symmetry": "Eu", "allowed_in": "infrared", "gruneisen_parameter": 1.9, "slope_cm-1_per_GPa": 3.1, "kinetic_energy_and_motion": "O 75%, Ag 17%; turns SO₄ groups"}, {"frequency_cm-1": 129, "symmetry": "Eg", "allowed_in": "Raman", "gruneisen_parameter": 2.4, "slope_cm-1_per_GPa": 3.9, "kinetic_energy_and_motion": "O 61%, Ag 26%; stretches Ag–O"}, {"frequency_cm-1": 131, "symmetry": "A1g", "allowed_in": "Raman", "gruneisen_parameter": 2.6, "slope_cm-1_per_GPa": 4.2, "kinetic_energy_and_motion": "Ag 100%"}, {"frequency_cm-1": 131, "symmetry": "B1u", "allowed_in": "neither Raman nor infrared", "gruneisen_parameter": 3.2, "slope_cm-1_per_GPa": 5.3, "kinetic_energy_and_motion": "O 96%; turns SO₄ groups"}, {"frequency_cm-1": 146, "symmetry": "B1g", "allowed_in": "Raman", "gruneisen_parameter": 3.3, "slope_cm-1_per_GPa": 6.1, "kinetic_energy_and_motion": "O 42%, Ag 38%, S 18%"}, {"frequency_cm-1": 154, "symmetry": "Eg", "allowed_in": "Raman", "gruneisen_parameter": 2.5, "slope_cm-1_per_GPa": 4.9, "kinetic_energy_and_motion": "O 48%, Ag 30%, Ge 17%; stretches Ag–O"}, {"frequency_cm-1": 156, "symmetry": "Eu", "allowed_in": "infrared", "gruneisen_parameter": 2.8, "slope_cm-1_per_GPa": 5.5, "kinetic_energy_and_motion": "O 63%, S 19%, Ag 16%; shifts SO₄ groups"}, {"frequency_cm-1": 157, "symmetry": "B2u", "allowed_in": "neither Raman nor infrared", "gruneisen_parameter": 0.8, "slope_cm-1_per_GPa": 1.5, "kinetic_energy_and_motion": "Ag 90%"}, {"frequency_cm-1": 171, "symmetry": "A2g", "allowed_in": "neither Raman nor infrared", "gruneisen_parameter": 2.73, "slope_cm-1_per_GPa": 5.8, "kinetic_energy_and_motion": "O 96%; turns SO₄ groups"}, {"frequency_cm-1": 174, "symmetry": "Eg", "allowed_in": "Raman", "gruneisen_parameter": 2.14, "slope_cm-1_per_GPa": 4.7, "kinetic_energy_and_motion": "O 53%, Ge 22%, Ag 16%; stretches Ag–O"}, {"frequency_cm-1": 181, "symmetry": "Eu", "allowed_in": "infrared", "gruneisen_parameter": 1.16, "slope_cm-1_per_GPa": 2.6, "kinetic_energy_and_motion": "Ge 46%, O 31%, Ag 21%"}, {"frequency_cm-1": 192, "symmetry": "B1g", "allowed_in": "Raman", "gruneisen_parameter": 0.84, "slope_cm-1_per_GPa": 2.0, "kinetic_energy_and_motion": "Ge 68%, O 28%; shifts GeO₄ groups"}, {"frequency_cm-1": 248, "symmetry": "A2u", "allowed_in": "infrared", "gruneisen_parameter": 0.34, "slope_cm-1_per_GPa": 1.1, "kinetic_energy_and_motion": "Ge 54%, Ag 36%"}, {"frequency_cm-1": 263, "symmetry": "B1u", "allowed_in": "neither Raman nor infrared", "gruneisen_parameter": 1.57, "slope_cm-1_per_GPa": 5.2, "kinetic_energy_and_motion": "O 98%; turns GeO₄ groups"}, {"frequency_cm-1": 284, "symmetry": "Eu", "allowed_in": "infrared", "gruneisen_parameter": 1.24, "slope_cm-1_per_GPa": 4.4, "kinetic_energy_and_motion": "O 81%; turns GeO₄ groups"}, {"frequency_cm-1": 320, "symmetry": "Eg", "allowed_in": "Raman", "gruneisen_parameter": 1.62, "slope_cm-1_per_GPa": 6.5, "kinetic_energy_and_motion": "O 76%, Ag 20%; turns GeO₄ groups"}, {"frequency_cm-1": 361, "symmetry": "A1u", "allowed_in": "neither Raman nor infrared", "gruneisen_parameter": 0.85, "slope_cm-1_per_GPa": 3.9, "kinetic_energy_and_motion": "O 100%; bends GeO₄ groups"}, {"frequency_cm-1": 361, "symmetry": "A1g", "allowed_in": "Raman", "gruneisen_parameter": 0.68, "slope_cm-1_per_GPa": 3.1, "kinetic_energy_and_motion": "O 100%; bends GeO₄ groups"}, {"frequency_cm-1": 372, "symmetry": "A2u", "allowed_in": "infrared", "gruneisen_parameter": 1.09, "slope_cm-1_per_GPa": 5.1, "kinetic_energy_and_motion": "O 89%; bends GeO₄ groups"}, {"frequency_cm-1": 386, "symmetry": "B2u", "allowed_in": "neither Raman nor infrared", "gruneisen_parameter": 0.95, "slope_cm-1_per_GPa": 4.6, "kinetic_energy_and_motion": "O 90%; bends GeO₄ groups"}, {"frequency_cm-1": 388, "symmetry": "B1g", "allowed_in": "Raman", "gruneisen_parameter": 0.53, "slope_cm-1_per_GPa": 2.6, "kinetic_energy_and_motion": "O 91%; bends GeO₄ groups"}, {"frequency_cm-1": 400, "symmetry": "A2g", "allowed_in": "neither Raman nor infrared", "gruneisen_parameter": 1.52, "slope_cm-1_per_GPa": 7.6, "kinetic_energy_and_motion": "O 84%, Ag 16%; turns GeO₄ groups"}, {"frequency_cm-1": 425, "symmetry": "Eg", "allowed_in": "Raman", "gruneisen_parameter": 0.76, "slope_cm-1_per_GPa": 4.0, "kinetic_energy_and_motion": "O 87%; bends GeO₄ groups"}, {"frequency_cm-1": 441, "symmetry": "A1g", "allowed_in": "Raman", "gruneisen_parameter": 0.31, "slope_cm-1_per_GPa": 1.7, "kinetic_energy_and_motion": "O 100%; bends SO₄ groups"}, {"frequency_cm-1": 442, "symmetry": "B2u", "allowed_in": "neither Raman nor infrared", "gruneisen_parameter": 0.32, "slope_cm-1_per_GPa": 1.8, "kinetic_energy_and_motion": "O 99%; bends SO₄ groups"}, {"frequency_cm-1": 449, "symmetry": "B2g", "allowed_in": "Raman", "gruneisen_parameter": 0.77, "slope_cm-1_per_GPa": 4.3, "kinetic_energy_and_motion": "O 95%; stretches Ag–O"}, {"frequency_cm-1": 454, "symmetry": "Eu", "allowed_in": "infrared", "gruneisen_parameter": 1.08, "slope_cm-1_per_GPa": 6.1, "kinetic_energy_and_motion": "O 87%; bends GeO₄ groups"}, {"frequency_cm-1": 468, "symmetry": "A1u", "allowed_in": "neither Raman nor infrared", "gruneisen_parameter": 0.51, "slope_cm-1_per_GPa": 3.0, "kinetic_energy_and_motion": "O 100%; bends SO₄ groups"}, {"frequency_cm-1": 474, "symmetry": "B2g", "allowed_in": "Raman", "gruneisen_parameter": 0.87, "slope_cm-1_per_GPa": 5.2, "kinetic_energy_and_motion": "O 96%; stretches Ag–O"}, {"frequency_cm-1": 585, "symmetry": "A2u", "allowed_in": "infrared", "gruneisen_parameter": 0.1, "slope_cm-1_per_GPa": 0.7, "kinetic_energy_and_motion": "O 77%, S 23%; bends SO₄ groups"}, {"frequency_cm-1": 589, "symmetry": "B1g", "allowed_in": "Raman", "gruneisen_parameter": 0.12, "slope_cm-1_per_GPa": 0.9, "kinetic_energy_and_motion": "O 78%, S 22%; bends SO₄ groups"}, {"frequency_cm-1": 594, "symmetry": "Eu", "allowed_in": "infrared", "gruneisen_parameter": 0.14, "slope_cm-1_per_GPa": 1.1, "kinetic_energy_and_motion": "O 77%, S 23%; bends SO₄ groups"}, {"frequency_cm-1": 595, "symmetry": "Eg", "allowed_in": "Raman", "gruneisen_parameter": 0.16, "slope_cm-1_per_GPa": 1.2, "kinetic_energy_and_motion": "O 77%, S 23%; bends SO₄ groups"}, {"frequency_cm-1": 694, "symmetry": "Eu", "allowed_in": "infrared", "gruneisen_parameter": 0.67, "slope_cm-1_per_GPa": 5.8, "kinetic_energy_and_motion": "O 82%, Ge 18%; stretches Ge–O antisymmetrically"}, {"frequency_cm-1": 704, "symmetry": "A2u", "allowed_in": "infrared", "gruneisen_parameter": 0.49, "slope_cm-1_per_GPa": 4.4, "kinetic_energy_and_motion": "O 83%, Ge 17%; stretches Ge–O antisymmetrically"}, {"frequency_cm-1": 705, "symmetry": "Eg", "allowed_in": "Raman", "gruneisen_parameter": 0.68, "slope_cm-1_per_GPa": 6.0, "kinetic_energy_and_motion": "O 82%, Ge 18%; stretches Ge–O antisymmetrically"}, {"frequency_cm-1": 709, "symmetry": "B1g", "allowed_in": "Raman", "gruneisen_parameter": 0.5, "slope_cm-1_per_GPa": 4.4, "kinetic_energy_and_motion": "O 81%, Ge 18%; stretches Ge–O antisymmetrically"}, {"frequency_cm-1": 717, "symmetry": "A1g", "allowed_in": "Raman", "gruneisen_parameter": 0.49, "slope_cm-1_per_GPa": 4.5, "kinetic_energy_and_motion": "O 100%; stretches Ge–O symmetrically"}, {"frequency_cm-1": 723, "symmetry": "B2u", "allowed_in": "neither Raman nor infrared", "gruneisen_parameter": 0.5, "slope_cm-1_per_GPa": 4.5, "kinetic_energy_and_motion": "O 99%; stretches Ge–O symmetrically"}, {"frequency_cm-1": 963, "symmetry": "B2u", "allowed_in": "neither Raman nor infrared", "gruneisen_parameter": 0.3, "slope_cm-1_per_GPa": 3.7, "kinetic_energy_and_motion": "O 100%; stretches S–O symmetrically"}, {"frequency_cm-1": 966, "symmetry": "A1g", "allowed_in": "Raman", "gruneisen_parameter": 0.32, "slope_cm-1_per_GPa": 3.9, "kinetic_energy_and_motion": "O 100%; stretches S–O symmetrically"}, {"frequency_cm-1": 1056, "symmetry": "A2u", "allowed_in": "infrared", "gruneisen_parameter": 0.37, "slope_cm-1_per_GPa": 4.8, "kinetic_energy_and_motion": "O 56%, S 44%; stretches S–O antisymmetrically"}, {"frequency_cm-1": 1058, "symmetry": "Eu", "allowed_in": "infrared", "gruneisen_parameter": 0.35, "slope_cm-1_per_GPa": 4.6, "kinetic_energy_and_motion": "O 56%, S 44%; stretches S–O antisymmetrically"}, {"frequency_cm-1": 1076, "symmetry": "Eg", "allowed_in": "Raman", "gruneisen_parameter": 0.35, "slope_cm-1_per_GPa": 4.7, "kinetic_energy_and_motion": "O 56%, S 44%; stretches S–O antisymmetrically"}, {"frequency_cm-1": 1081, "symmetry": "B1g", "allowed_in": "Raman", "gruneisen_parameter": 0.37, "slope_cm-1_per_GPa": 5.0, "kinetic_energy_and_motion": "O 57%, S 43%; stretches S–O antisymmetrically"}], "bulk_modulus_GPa": 80, "percent_change_of_axes_for_1_percent_of_volume": {"a": 0.38, "c": 0.25}}, "ground_state": {"method": "r²SCAN", "program": "dft", "energy_above_hull_meV_per_atom": 0, "magnetic_order": "none"}, "notes_on_the_results": {"notes": ["If it's really a metal, free electrons largely hide the infrared lines.", "A separate calculation of its harmonic spectrum, by frozen waves, found no imaginary mode at its own wavevectors."]}, "run_times": {"this_property": ["r²SCAN relaxation in a fixed cell, 5 runs (32 atoms, 200 k-points): from 28 s (3 steps) to 38 s (4 steps) on 16 vCPUs (AMD EPYC), summing to 2.6 min.", "r²SCAN DFPT Γ-point phonons with their ground state, 3 runs (32 atoms, 200 k-points): 2.6 to 3.8 h each on 16 vCPUs (AMD EPYC), summing to 9.7 h.", "Together these used 156 vCPU-hours."]}}